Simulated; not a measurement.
{"formula": "La4SnPTe2", "space_group": "P2/m", "property": "optical response and colour of a metal", "method": {"name": "r²SCAN+rVV10", "program": "dft", "known_error": "In our tests on 21 metals, its reflectance near 633 nm missed the measured one by 4 percentage points in the median, but by 19 to 28 in copper, TiN and AuAl₂, and in an earlier test by 38 in VN."}, "notes": ["The spectrum is that of independent particles, without local fields or spin–orbit coupling. The free electrons' damping isn't calculated, but taken as 0.1 eV. The transitions between bands are smeared by 0.1 eV, and their lifetimes, which would smooth peaks and dips, are left out.", "A reflectance is a flat surface's at normal incidence, and the colour is that of its mirror reflection in daylight. They and ε are means over polarisations. The film is free-standing and has that mean ε, and the sunlight is AM1.5G. The sphere is far smaller than the wavelength, and a value for a range is a mean over photon energy. The dip is the lowest clear local minimum from 390 to 750 nm, and its place is only rough.", "r²SCAN+rVV10 misplaces the f levels of La, so the transitions from or to them are unreliable.", "The lowest plasmon is taken as the first energy at which ε₁ rises through zero with an ε₂ under 2, or under 5 if that zero is sharp. The strongest peak of energy loss can lie far higher. Over 8 eV ε₁ often grazes zero, so the plasmon can be many eV wide, and another zero could have counted. Its energy hasn't been tested against measurement."], "values": {"unscreened_plasma_energy_of_free_electrons_eV": 2.96, "least_unscreened_plasma_energy_over_polarisations_eV": 2.83, "polarisation_of_plasmon_and_onset": "none, as they are those of the mean ε", "lowest_plasmon_eV": 13.83, "interband_onset_eV": null, "reflectance_percent": {"450 nm": 34, "550 nm": 32, "633 nm": 29, "650 nm": 30}, "permittivity_at_633_nm": {"ε1": 6.3, "ε2": 6.4}, "dip_in_reflectance": {"wavelength_nm": 620, "reflectance_percent": 29}, "interband_ε2": {"0.5 eV": 1.9, "0.75 eV": 2.1, "1 eV": 4.7, "1.25 eV": 8.0, "1.5 eV": 8.3, "2 eV": 6.1, "3 eV": 8.3, "5 eV": 8.9}, "colour_CIELAB": {"L*": 63, "a*": -3, "b*": -3, "C*": 4}, "sunlight_absorbed_by_an_opaque_piece_percent": 66, "daylight_through_a_10_nm_film_percent": 47, "width_of_hyperbolic_range_eV": 0.0, "absorption_of_a_small_sphere_in_water_um2_per_um3": {"400 to 700 nm": 13, "700 to 1350 nm": 6.7}, "mean_interband_ε2_from_800_to_2500_nm": 5.1}, "structure": {"cell": {"a": 7.793, "b": 4.503, "c": 7.912, "beta": 109.15}, "sites": [["La", "2m", 0.2675, 0, 0.7755], ["La", "2n", 0.2535, 0.5, 0.2328], ["Sn", "1a", 0, 0, 0], ["P", "1e", 0.5, 0.5, 0], ["Te", "1f", 0, 0.5, 0.5], ["Te", "1g", 0.5, 0, 0.5]], "relaxed_in": "r²SCAN+rVV10", "starting_structure": "a calculated one from the Alexandria database"}, "ground_state": {"method": "r²SCAN+rVV10", "program": "dft", "energy_above_hull_meV_per_atom": 27, "magnetic_order": "none"}, "notes_on_the_results": {"notes": ["The free electrons' plasma energy is 2.96 eV (3.0 at 17° from a, 3.0 along b and 2.8 at 36° from c). The mean ε₁ first rises through zero at 0.78 eV, but with an ε₂ of 4.1 that is too damped to count as a plasmon. With such a loss a zero counts only if its width is under a fifth of its energy, and this one's width is 0.19 eV, which depends on the assumed damping. The lowest zero that is sharp, or has little loss, is the plasmon at 13.83 eV.", "Up to 8 eV, the mean ε₂ of the transitions between bands has local peaks of 8.4 at 1.4 eV, 8.9 at 2.7 eV and 9.7 at 4.2 eV. It is already over 1 at 0.3 eV, the lowest energy that is looked at, so no onset is given. A clear window, in which it stays under 1 just above the plasmon, is looked for only where the plasmon lies under 5 eV.", "At 633 nm, depending on the polarisation, the reflectance runs from 28 to 30%, a contrast of 3 points by the unrounded values.", "Between 0.5 and 5 eV, a small sphere of it in water absorbs with its most prominent peak at 0.72 eV, where its cross-section for each volume is 17 μm² per μm³ and ε is −4.2 + 3.3i for the polarisation that absorbs most. By 5 eV that cross-section has risen further, to 48. The sphere's plasmon needs ε₁ near −3.5 and a small ε₂.", "From 5.25 eV to 5.69 eV, ε₁ is negative for one polarisation and positive for another, and that is the widest of several such stretches. But to count as hyperbolic it has to be larger in size than ε₂ in both, and no such range is 0.05 eV wide. Within that stretch it comes nearest at 5.36 eV, where ε is −0.31 + 8.0i at 41° from c and 0.64 + 7.8i at 22° from a."]}, "run_times": {"this_property": ["r²SCAN+rVV10 single point with independent-particle optics (8 atoms, 240 k-points, 120-point k-mesh for the optics, 168 bands, k·p interpolation between the k-points): 56 s on 16 vCPUs (AMD EPYC)."]}}